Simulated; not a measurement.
{"formula": "Li2CaMoF8", "space_group": "I-4", "property": "orbital make-up of the electronic states", "method": {"name": "r²SCAN+U (U = 2.7 eV on Mo), with Löwdin's projections of the states", "program": "our DFT code", "known_error": "In our tests on eleven compounds of Cr to Ni, VASP's U, which acts on other orbitals than our DFT code's, gave the d states 1 to 9 points more of the valence edge, in one made the lowest empty state another band's, and moved the d states' centre up by up to 0.4 eV and the anion's p down by up to 0.6 in the five where those were compared, while another choice of orbitals often changes a share by 10 to 60% of itself."}, "notes": ["Our DFT code projects the states on free atoms' orbitals, made orthogonal by Löwdin's method, and our own script averages over energy, so counts and shares are approximate.", "A shell's centre is the mean energy of the middle 80% of its filled states, over all its element's atoms, and its marks are the means around their 10% and 90% points. Its count includes its share of the bonds, so a formally empty shell has one too.", "What a shell has below the lowest energy that is counted, as in the 2s bands of N, O and F, is left out, so its count can be short.", "Energies are from the valence-band top, and states are counted down to −12 eV. A shell may have gaps between its marks, so its centre is a mean and needn't be a level. Weight in a distant band can pull a mark far out, and the centre too.", "The U lowers the filled states of the shell that it acts on and raises the empty ones, so these figures depend on its size.", "The shares of the highest filled and the lowest empty state are means over any states that are degenerate with them. Those within 0.3 eV can differ, since a flatter band nearby can outweigh that state.", "The rest of the states lies in shells that aren't named, such as most elements' outer s, or in no orbital, as between the atoms. Most metals' empty p shells aren't projected on, so their neighbours' counts and shares take in part of that weight.", "The empty d shell of Ca is projected on for the shares, and not for the counts.", "The d shell of Ca is wide enough to take in part of the neighbours' states, so its weight in the filled states can be too high.", "The remaining notes are on the crystal's structure and ground state.", "The gap in r²SCAN+U may be too narrow, but a U on Mo or W can also open a gap in a crystal that is really a metal.", "r²SCAN+U can choose the wrong magnetic order, or give one to a crystal that really has none."], "caution": "The crystal's structure or ground state is in some doubt; see the notes after the results.", "values": {"filled_shells": {"Mo 4d": {"electrons_per_atom": 3.4, "centre_eV": -3.95, "lower_mark_eV": -6.2, "upper_mark_eV": -0.2}, "F 2p": {"electrons_per_atom": 5.7, "centre_eV": -4.01, "lower_mark_eV": -5.7, "upper_mark_eV": -2.7}}, "shares_within_0.3_eV_of_the_valence_band_top_percent": {"Mo 4d": 58, "F 2p": 38, "Ca 3d": 1, "the rest": 3}, "shares_within_0.3_eV_of_the_conduction_band_bottom_percent": {"Mo 4d": 76, "F 2p": 18, "Ca 3d": 1, "the rest": 5}, "shares_of_the_highest_filled_state_percent": {"Mo 4d": 55, "F 2p": 41, "the rest": 3}, "shares_of_the_lowest_empty_state_percent": {"Mo 4d": 71, "F 2p": 19, "Ca 3d": 2, "the rest": 8}, "other_spins_edge_below_the_valence_band_top_eV": 2.46, "other_spins_edge_above_the_conduction_band_bottom_eV": 0.2, "top_and_bottom_have_opposite_spins": false}, "structure": {"cell": {"a": 5.05, "c": 10.415}, "sites": [["Li", "2a", 0, 0, 0], ["Li", "2c", 0, 0.5, 0.25], ["Ca", "2b", 0, 0, 0.5], ["Mo", "2d", 0, 0.5, 0.75], ["F", "8g", 0.1688, 0.269, 0.8974], ["F", "8g", 0.2046, 0.777, 0.334]], "relaxed_in": "r²SCAN+U (U = 2.7 eV on Mo)", "starting_structure": "a calculated one from the Alexandria database"}, "ground_state": {"method": "r²SCAN+U", "program": "our DFT code", "energy_above_hull_meV_per_atom": 31, "magnetic_order": "ferromagnetic", "kind_of_order_is_decided_in_this_method": false}, "notes_on_the_results": {"notes": ["The remaining notes are on the crystal's structure and ground state.", "The magnetic order is undecided, since the lowest states are too close to rank with confidence.", "The gap depends on the order: in r²SCAN+U and on the same k-points, another state, with opposed spins and no net moment, has a gap that is 0.23 eV wider.", "The electrons with a U may settle in several states, and this is the lowest that a search found in this cell."]}, "run_times": {"this_property": ["Our DFT code, r²SCAN+U single point with density of states, 2 runs (12 atoms, 6×6×6 k-mesh, 12×12×12 k-mesh for the density of states, spin-polarised): 22 to 45 s each on 16 vCPUs.", "Of these, the runs added for the analysis of the shells (methods run: r²SCAN+U) used 12 vCPU-minutes.", "Of these, the runs added for the analysis of the band edges (methods run: r²SCAN+U) used 5.9 vCPU-minutes.", "A calculation may also rest on runs that weren't added for it."]}}